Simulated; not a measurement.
{"material": "amorphous As₂₁Ge₂₁S₅₈", "nominal_atomic_percent": {"As": 21.0, "Ge": 21.0, "S": 58.0}, "how_its_cells_were_made": "A learned potential (a NEP) cooled 6 melts of about 100 atoms (starting temperature 1200 K) at 0.7 K/ps, under 0.3 GPa, and another, PET-MAD, annealed them. VASP, in r²SCAN+rVV10 without spin, then relaxed each glass's atoms and volume at 0 K. The melts were cooled under a load, which was chosen to bring six trial glasses near their measured densities. So fast a quench leaves more disorder than a real glass has, and the composition may really crystallise or unmix.", "cell": "Number 5 of 6. One cell's values scatter about the glass's.", "atoms_in_the_cell": {"As": 20, "Ge": 20, "S": 56}, "structure": {"method": "A learned potential's quench, last relaxed in r²SCAN+rVV10 by our DFT code.", "cubic_cell_side_angstrom": 13.78, "positions_angstrom": {"As": [[6.65, 11.56, 10.5], [8.76, 13.44, 8.3], [12.86, 0.63, 2.45], [9.66, 5.29, 13.18], [10.47, 6.62, 7.57], [2.67, 8.09, 10.08], [11.32, 6.3, 1.02], [12.76, 6.15, 6.72], [1.48, 12.02, 2.78], [8.29, 11.04, 7.63], [4.48, 0.24, 11.4], [11.56, 10.68, 8.89], [10.88, 2.58, 7.45], [2.53, 6.56, 12.06], [7.27, 10.2, 0.56], [12.34, 12.01, 2.28], [10.43, 8.6, 0.83], [1.9, 9.58, 2.82], [8.03, 7.88, 0.72], [9.84, 13.0, 1.84]], "Ge": [[6.87, 1.25, 3.3], [11.13, 4.27, 10.68], [0.9, 3.92, 1.93], [13.33, 13.49, 9.94], [11.39, 8.7, 4.76], [6.06, 2.16, 13.76], [5.94, 3.58, 5.74], [0.71, 7.33, 0.76], [2.69, 2.53, 12.96], [6.09, 12.03, 4.78], [0.16, 10.3, 9.39], [13.25, 2.83, 8.22], [4.68, 6.03, 7.89], [7.27, 0.67, 6.65], [0.77, 10.63, 5.85], [5.09, 4.58, 11.33], [6.26, 6.84, 4.97], [11.39, 12.46, 12.48], [0.07, 2.69, 4.55], [5.38, 8.96, 3.21]], "S": [[12.68, 0.85, 4.78], [12.17, 12.74, 8.18], [0.42, 8.22, 10.15], [8.16, 11.36, 5.39], [0.63, 3.05, 13.66], [13.62, 8.87, 2.04], [1.63, 12.44, 4.96], [11.98, 0.61, 11.44], [0.85, 1.24, 8.98], [12.92, 6.51, 13.22], [13.01, 11.86, 0.12], [1.75, 8.88, 4.93], [13.15, 4.51, 9.74], [10.78, 1.26, 1.82], [5.11, 9.71, 1.15], [2.59, 6.51, 8.45], [5.11, 2.37, 4.08], [2.21, 8.41, 13.3], [5.98, 7.63, 7.04], [1.71, 10.73, 7.87], [6.16, 12.98, 2.74], [4.17, 3.07, 0.75], [4.06, 4.62, 6.28], [10.19, 6.24, 11.16], [10.72, 10.87, 10.98], [10.86, 3.41, 12.71], [4.72, 6.34, 12.61], [7.66, 2.35, 1.51], [4.42, 11.8, 11.03], [7.44, 8.34, 3.82], [7.45, 13.71, 10.08], [5.86, 0.03, 13.22], [7.49, 5.0, 4.97], [0.75, 3.58, 6.52], [12.75, 6.95, 4.65], [6.09, 5.33, 9.47], [1.99, 5.84, 1.85], [9.64, 7.98, 6.09], [0.69, 11.85, 10.93], [10.37, 9.5, 2.94], [7.6, 8.9, 12.53], [4.41, 7.01, 3.74], [5.31, 13.45, 6.27], [2.49, 0.36, 12.52], [8.5, 1.23, 4.8], [9.79, 3.11, 9.29], [6.65, 2.59, 7.59], [12.25, 10.54, 5.73], [12.75, 4.0, 3.05], [4.61, 10.41, 4.75], [6.82, 3.32, 11.99], [10.97, 4.66, 6.27], [3.21, 3.44, 10.94], [1.97, 2.6, 3.39], [6.18, 10.87, 8.41], [9.42, 12.74, 13.43]]}}, "density": {"method": "The volume that VASP's r²SCAN+rVV10 gave after the learned potential's quench.", "known_error": "It was about 4% under the measured density in 32 chalcogenide glasses and films.", "g_per_cm3": 3.01}, "thermal_conductivity": {"method": "Calculated by the harmonic theory of Allen and Feldman, in r²SCAN+rVV10 without spin, by our plane-wave PAW DFT code. That relaxed the cell's atoms again at its volume, to 0.003 eV/Å, and found its force constants by perturbation theory, at 300 eV and Γ. They were interpolated to 4×4×4 wavevectors. The long-ranged forces of the Born charges are left out in this cell, where the filled and empty levels at that k-point, which may be a defect's, lie within 0.5 eV, and the levels there are smeared by 0.05 eV. A mode's diffusivity sums its couplings to the others by the heat flux, and we gave that sum's delta function a Gaussian's standard deviation of 0.59 meV, which is four spacings of the lower half of the modes. The modes have Bose–Einstein statistics, and the structure is frozen at every temperature. Anharmonicity, the long free paths of sound waves, any electrons' heat and a film's interfaces are left out.", "known_error": "It usually reads low, and it failed its check on changes. For about 35 chalcogenide glasses and films at room temperature, it gave a median of about 0.75 of the measured value, and 0.6 to 1.15 for eight in ten. Most bulk selenides read about 0.7, as did Ge₂Sb₂Te₅, the best-measured film, while one laboratory's films and two Te-rich glasses mostly read high. It followed the changes among bulk Ge–Ga–Se glasses, but among like tellurides it did worse than assuming none. Other temperatures are unchecked, and many such glasses soften or crystallise below 600 K.", "at_300_k_w_per_m_k": 0.19, "along_x_y_and_z_at_300_k_w_per_m_k": [0.119, 0.208, 0.243], "by_temperature_w_per_m_k": {"100 K": 0.156, "150 K": 0.173, "200 K": 0.182, "250 K": 0.187, "300 K": 0.19, "400 K": 0.193, "500 K": 0.195, "600 K": 0.196}}, "run_times": ["r²SCAN+rVV10 relaxation, perturbation theory and Allen–Feldman sums in our DFT code (96 atoms): 508 s on 16 vCPUs (AMD EPYC)."]}